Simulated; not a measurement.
{"step": "CFCCHC(CF2)O* → CF2CCHCCF* + O*", "face": "θ-CuAl₂(001)", "about": "Part of a network of reactions for the thermal atomic layer deposition of CuAl2 on itself. The slab was cut from the crystal at rev-vdW-DF2's lattice (a = 6.044, c = 4.870 Å), and is 7.1 Å thick, with its lowest 55% of atoms held and Al outermost. In rev-vdW-DF2 it had the lowest surface energy of 29 endings of 9 low-index faces that aren't polar, each in its smallest cell, at chemical potentials midway between those of the film's equilibria with its two neighbouring solids. In rev-vdW-DF2's tests of this slab with Cl, CO and an adatom, a finer k-mesh than the energies' moved an energy of adsorption by up to 0.07 eV (5.8%), a wider cell (where the site was the same) by 0.02 eV (1.8%), and more held layers by 0.10 eV (8.0%), where the percentages are of those energies' mean size. The film is taken to be this form of the crystal, though it may grow in another, or be amorphous.", "method": "Plane-wave PAW DFT in our DFT code. rev-vdW-DF2 made the structures and vibrations, from starts that learned potentials proposed, and r²SCAN+rVV10, optB88-vdW and RPBE are single points on those structures. optB88-vdW is close kin to rev-vdW-DF2, so their agreement shows little, and RPBE has no dispersion, so it binds large fragments too weakly. A star marks what is adsorbed. Each fragment is alone in its cell on a clean face, where a film that grows is crowded and rough. Energies are electronic, with no zero-point energy unless they say so. The slab is Al64Cu24, with its lowest 48 atoms held, in a cell of 1.46 nm² by 25 Å, with a dipole correction. Its k-mesh is 3×3 for structures and 3×3 for energies, which are extrapolated from a Gaussian smearing of 0.2 eV. Each energy had a search for lower electronic states. rev-vdW-DF2's also tested for a magnet, and the other methods have spin only where it found one. Wavenumbers are with the slab held still, so by the reduced mass the stretch of a bond to one of its atoms is too low, by up to about half where that atom is much the lighter. Reactants and products are each at their lowest found, and apart, from runs that aren't among those timed here. Atoms count as bonded within 1.22 times the sum of their covalent radii plus 0.1 Å, and hollows of different stacking aren't told apart.", "search": "The learned potential PET-MAD began 18 scans and 40 guesses with the bonds half made, and refined the lowest, which it also tried at 24 other places. Another learned potential climbed from 32 copies of the lowest tops. DFT tried 4 of the lowest paths, and a lower one may exist. Moves between sites and conformers are taken to be faster than the step. One calculator jumped between all these structures, which is the likely cause of any warning on its trajectory's energy.", "known_errors": ["Against 15 barriers of small molecules on Ru, Rh, Ir and NiAl, derived from measurements (three are those of functionals that match molecular beams, one of them RPBE), the mean absolute error was 0.41 eV (46% of the mean size) in rev-vdW-DF2, 0.50 (55%) in r²SCAN+rVV10, 0.35 (39%) in optB88-vdW and 0.16 (18%) in RPBE. On average rev-vdW-DF2 put the 7 from the gas 0.56 eV (77%) too low, the 5 splittings on the surface 0.29 eV (31%) too low and the 3 recombinations 0.28 eV (22%) too high. In rev-vdW-DF2, 29 differences between them of over 0.2 eV (0.87 on average) were 58% off, and 86% had the right sign. So rev-vdW-DF2 missed our pass mark (0.2 eV and 25%, with differences under 50% off and 85% right in sign). RPBE met it. Trends between faces are barely tested. No measured case had a halogen, a precursor or a large ligand, or was on Mo or a silicide.", "A random 162 steps were searched again on PET-MAD alone, about three times as hard and from another seed. In rev-vdW-DF2 its top was over 0.1 eV lower (about 14% of a typical barrier) in 24, and that much higher in 11. Only 10 of the lower ones were converged saddles that lead to the products, and those were at most 0.5 eV lower.", "As a test of the program alone, VASP made r²SCAN+rVV10 single points on the same structures for 1099 steps of smaller fragments without spin. Its barriers differed from our DFT code's by a mean 0.004 eV (0.6% of their mean size), and by at most 0.03."], "outcome": "The top is a saddle that was converged on DFT's forces, with a negative curvature along its mode. DFT relaxations from its two sides gave the structures before and after it. Those could stop at 0.05 eV/Å, so either may be a shelf and no true minimum.", "top_above_the_reactants_eV": {"rev-vdW-DF2": 1.16, "r²SCAN+rVV10": 1.08, "optB88-vdW": 1.09, "RPBE": 1.11, "range": "0.08 eV, 7% of their mean size (0.08 eV without RPBE)"}, "reaction_energy_eV": {"rev-vdW-DF2": -1.12, "r²SCAN+rVV10": -1.19, "optB88-vdW": -1.22, "RPBE": -1.14, "range": "0.10 eV, 9% of their mean size (0.10 eV without RPBE)", "signs": "agree"}, "rates": {"about": "By transition-state theory, at kT/h over the highest in free energy of the top and the two sides, with no tunnelling, diffusion or count of equivalent paths. Where two fragments meet, a constant is per site, and is to be multiplied by both coverages. The adsorbate's atoms vibrate harmonically on a rigid slab, with imaginary modes and those under 50 cm⁻¹ raised to that, which understates the entropy of what is loosely bound.", "°C": [200, 300, 400], "forward": {"rev-vdW-DF2_zero_point_change_to_the_top_eV": -0.09, "rev-vdW-DF2_prefactor_over_the_top_at_300_°C_per_s": "3.6e+13", "log10_rate_constant_per_s": {"rev-vdW-DF2": [2.0, 4.1, 5.6], "r²SCAN+rVV10": [2.9, 4.8, 6.2], "optB88-vdW": [2.9, 4.8, 6.2], "RPBE": [2.6, 4.6, 6.0], "range": [0.9, 0.7, 0.6], "range_without_RPBE": [0.9, 0.7, 0.6]}}, "backward": {"rev-vdW-DF2_zero_point_change_to_the_top_eV": -0.03, "rev-vdW-DF2_prefactor_over_the_top_at_300_°C_per_s": "1.4e+13", "log10_rate_constant_per_s": {"rev-vdW-DF2": [-10.9, -6.7, -3.7], "r²SCAN+rVV10": [-10.8, -6.6, -3.6], "optB88-vdW": [-11.3, -7.0, -3.9], "RPBE": [-10.5, -6.4, -3.4], "range": [0.8, 0.6, 0.5], "range_without_RPBE": [0.5, 0.4, 0.3]}}}, "in_rev-vdW-DF2": {"apart": {"CFCCHC(CF2)O*": "O to 2 Al; C to 2 Al (×2); C to 1 Al", "CF2CCHCCF*": "C to 1 Al (×3); C to 2 Al", "O*": "O to 3 Al"}, "along_the_path": {"before": {"eV_against_the_top_on_the_structures_mesh": -0.82, "parting_O1–C2_Å": 1.39, "bonded": "O to 2 Al; C to 1 Al (×3)"}, "top": {"eV_against_the_top_on_the_structures_mesh": 0.0, "parting_O1–C2_Å": 1.96, "bonded": "O to 3 Al; C to 1 Al (×3)"}, "after": {"eV_against_the_top_on_the_structures_mesh": -1.14, "parting_O1–C2_Å": 3.16, "bonded": "O to 3 Al; C to 1 Al (×2)"}}, "at_the_top": {"bonds_to_the_slab_Å": {"O1–Al(s)": [1.87, 1.93, 1.96], "C5–Al(s)": [1.96], "C6–Al(s)": [2.02], "C8–Al(s)": [2.18]}, "own_bonds_Å": {"C2–C3": 1.34, "C3–C5": 1.45, "C5–C6": 1.36, "C6–F7": 1.38, "C2–C8": 1.41, "C8–F9": 1.38, "C8–F10": 1.39}, "bader_charge_e": -3.43, "bader_charges_e": {"O1": -1.58, "C2": -0.05, "C3": 0.05, "C5": -0.63, "C6": -0.13, "F7": -0.64, "C8": 0.73, "F9": -0.64, "F10": -0.63}, "work_function_eV": {"clean": 4.06, "with_it": 4.41}, "largest_move_of_a_slab_atom_Å": 0.6, "wavenumbers_cm-1": "387i 47 60 110 130 160 175 199 231 283 311 343 361 382 459 481 512 530 579 718 789 828 956 983 1067 1118 1198 1465 1598 2975", "structure_Å": "O1 0.00 0.00 0.94; C2 -1.00 0.31 2.60; C3 -1.82 -0.73 2.78; H4 -2.30 -0.76 3.77; C5 -2.14 -1.74 1.78; C6 -3.09 -2.71 1.88; F7 -3.79 -2.85 3.06; C8 -0.91 1.72 2.58; F9 -1.95 2.39 3.19; F10 0.27 2.28 3.06; Al(s) 1.51 -0.56 -0.01; Al(s) -1.23 -1.28 0.10; Al(s) -0.79 1.68 0.41; Al(s) -3.72 -3.73 0.25"}}, "run_times": ["a search for a fragment's poses with the learned potential PET-MAD (98 atoms): 1,188 s on 16 vCPUs (AMD EPYC).", "a search for a step's saddles with the learned potential PET-MAD (98 atoms): 1,078 s on 16 vCPUs (AMD EPYC).", "rev-vdW-DF2 search for a saddle and its ends in our DFT code, with the learned potential PET-MAD choosing the steps, 2 runs (98 atoms): 1,264 to 2,057 s each on 16 vCPUs (AMD EPYC).", "rev-vdW-DF2 relaxation of a slab in our DFT code (88 atoms): 45 s on 16 vCPUs (AMD EPYC).", "rev-vdW-DF2 single point on a slab in our DFT code, with a search for lower electronic states, 3 runs (88 to 98 atoms): 29 to 364 s each on 16 vCPUs (AMD EPYC).", "r²SCAN+rVV10 single point on a slab in our DFT code, with a search for lower electronic states, 2 runs (88 to 98 atoms): 112 to 278 s each on 16 vCPUs (AMD EPYC).", "optB88-vdW single point on a slab in our DFT code, with a search for lower electronic states, 2 runs (88 to 98 atoms): 32 to 75 s each on 16 vCPUs (AMD EPYC).", "RPBE single point on a slab in our DFT code, with a search for lower electronic states, 2 runs (88 to 98 atoms): 34 to 51 s each on 16 vCPUs (AMD EPYC).", "searches for saddles and their ends with a learned potential, and not DFT (98 atoms): 20 s on one shared H100.", "rev-vdW-DF2 force constants of an adsorbate by finite differences in our DFT code, 2 runs (98 atoms): 1,180 to 1,598 s each on 16 vCPUs (AMD EPYC, Intel Xeon)."]}